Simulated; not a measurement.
{"film": "amorphous In–Ga–Zn oxide (In:Ga:Zn = 5:1:3)", "defect": "an oxygen vacancy", "method": "Plane-wave PAW DFT in VASP 6.6.1, with the potentials In_d, Ga_d_GW, Zn, O and H, at 450 eV, in a periodic amorphous cell of about 72 metal atoms, made self-consistent at the one k-point (¼, ¼, ¼). Each run begins with a rough one in PBEsol, which in a charged cell gives a BRMIX warning, as it starts from neutral atoms. Every run is a single point at a structure that r²SCAN relaxed in our DFT code, in a cell that a learned potential had quenched. A defect's structure is a minimum from a search about one site. It needn't be the lowest there, nor its charge the stable one. The cell has one defect for about 100 O, and a uniform background cancels any charge. Its O are matched to the perfect film's by the least movement, which also names any vacant site, and a distance from the defect is from the nearest of that site and its H. r²SCAN and LAK are meta-GGAs, and HSE06 is a screened hybrid. A quadrupole coupling, as NMR sees it, is C_Q = eQV_zz/h, where V_zz is the largest principal value in size of the electric field gradient at the nucleus, with the atoms at rest and no spin. η is that tensor's asymmetry, from 0 to 1, and near 1 the sign of C_Q means little. Q is 2.85783 for ²H, −25.58 for ¹⁷O, 772 for ¹¹⁵In, 107 for ⁷¹Ga and 122 for ⁶⁷Zn, in mb (Pyykkö, Mol. Phys. 116, 1328, 2018), the last good to 8%. The cores are frozen, so their polarisation is left out. The atoms described are any H, any hydroxyl's O, the nearest metal to any H on metal and, where electrons are trapped, the nearby metal or pair of metals whose spheres gain most s electrons in r²SCAN. Beside an H, those must also match the metals that hold the electrons in our DFT code. If that leaves no O or no metal, the most changed one is added, which is that within 4 Å whose 1s level the defect moves most, up or down. In, Ga and Zn count as bonded to O within 2.65, 2.35 and 2.5 Å, and to H within 2.45, 2.2 and 2.25, and H to O within 1.3.", "film's_making": "The film is modelled by 6 cubic, periodic and stoichiometric cells of 168 atoms, with no surface and no hydrogen of their own. A learned potential cooled each from a melt, at 10 K/ps from 1,900 to 700 K, at no pressure. 2 more of this film's cells were dropped for beginning to crystallise. r²SCAN relaxed the cells to zero pressure, though a cube keeps a shear stress of about 1 GPa, and aged them: it put a vacancy (neutral, and +2) or a proton at each O, or a hydride beside each metal atom, relaxed, undid that and relaxed again, and kept any form that was over 0.04 eV lower with no O–O or metal–metal bond. A wider search can still find lower ones. A sputtered or ALD film isn't made so, and its structure may differ.", "known_errors": "Against PySCF's r²SCAN with all electrons in 11 small molecules, the gradients at In, Ga and Zn were on average 10 to 12% too small with the usual potentials, and 2 to 4% with semicore ones, which free the next s and p shells. With either they were about 4% too small at O, and 3% too large at H. In four cells of amorphous InGaZnO₄, semicore potentials raised In's by 10%, Ga's by 9% and Zn's by 4%. No value here is corrected for that. In five defects' cells with the usual potentials, a cutoff of 600 eV or four k-points moved an element's in r²SCAN by under 1% on average. No larger cell was tried, and no second code has repeated a film.", "lab_check": "Against seven measured couplings of Zn, Ga and O in crystalline oxides and hydroxides, r²SCAN's median miss was 20%, which misses our bar of 15%, LAK's 20% and HSE06's 18%. r²SCAN's were 20 to 26% too small at three Ga, 43% at the one Zn, and up to 17% too large at three O. With semicore potentials, which we tried afterwards, its median miss was 18%. We found none at In or H, or in a film.", "series": "Quadrupole couplings: oxygen vacancies in amorphous In–Ga–Zn oxide (In:Ga:Zn = 5:1:3)", "cell": {"name": "cell 1, site 163", "atoms_with_no_defect": "In40 Ga8 Zn24 O96", "side_Å": 12.89, "film's_density_g/cm³": 6.31}, "charge": "+2", "metals_about_the_vacant_site_in_the_perfect_film": "In2Zn", "atoms_within_4_Å_of_the_defect_or_described_below,_by_their_numbers_in_this_cell,_xyz_in_Å": "the vacant site: 0.00 0.00 0.00; Zn 57: 0.76 1.89 0.94; In 3: -1.29 1.03 -1.67; O 136: -0.43 2.50 -0.49; O 127: -1.05 1.09 2.21; In 20: 1.73 -2.04 -0.11; O 121: 2.47 1.24 -0.11; O 73: 1.51 -1.58 1.83; O 146: 1.66 -1.27 -2.09; O 128: -2.01 -0.92 -2.06; O 124: -0.45 -3.14 -0.39; Zn 66: -1.48 -2.62 1.16; In 18: 0.40 -0.19 3.22; O 152: -3.04 1.22 -0.38; O 130: 0.35 1.32 -3.04; O 100: 1.89 1.29 2.56; O 119: -1.15 -1.60 2.88; O 99: -3.10 -1.44 0.89; Zn 69: -2.32 2.98 0.13; In 19: -2.83 -0.25 2.64; In 14: 3.58 0.31 1.53; O 165: 3.78 -1.18 -0.07", "nuclei": [{"nucleus": "¹⁷O of atom 127", "is": "the most changed O within 4 Å", "neighbours_(and_how_many_O_each_metal_has)": "Ga at 1.84 Å (4 O), In at 2.19 Å (6 O), In at 2.28 Å (6 O), Zn at 2.35 Å (5 O)", "from_the_defect_Å": 2.68, "in_the_perfect_film": "Ga at 1.80 Å (4 O), In at 2.15 Å (6 O), In at 2.19 Å (6 O)", "moved_from_there_Å": 0.18, "in_the_perfect_film_in_r²SCAN": {"C_Q_MHz": 4.04, "η": 0.46}, "C_Q_MHz": {"r²SCAN": 3.31, "LAK": 3.2, "HSE06": 3.39}, "η": {"r²SCAN": 0.65, "LAK": 0.68, "HSE06": 0.62}}, {"nucleus": "¹¹⁵In of atom 20", "is": "the most changed metal within 4 Å", "neighbours": "O at 2.00, 2.11, 2.13, 2.22 and 2.46 Å; nearest metal Ga at 2.89 Å", "from_the_defect_Å": 2.68, "in_the_perfect_film": "O at 2.05, 2.06, 2.14, 2.28 and 2.32 Å; nearest metal Ga at 2.95 Å", "moved_from_there_Å": 0.7, "in_the_perfect_film_in_r²SCAN": {"C_Q_MHz": 310, "η": 0.3}, "C_Q_MHz": {"r²SCAN": -371, "LAK": -367, "HSE06": -394}, "η": {"r²SCAN": 0.46, "LAK": 0.45, "HSE06": 0.47}}], "other_atoms_within_4_Å": {"columns": "the atom (and its neighbours), its distance from the defect in Å, C_Q in MHz in the perfect film in r²SCAN, the same here in r²SCAN, LAK and HSE06, and η here in r²SCAN", "rows": ["Zn 57 (5 O) 2.24 17.6 -23.0 -23.5 -23.7 0.14", "In 3 (5 O, was 6 O) 2.35 114 225 222 241 0.61", "O 136 (In2Zn2) 2.58 -4.07 3.64 3.51 3.76 0.85", "O 121 (In2GaZn) 2.76 -1.11 -1.74 -1.73 -1.77 0.64", "O 73 (In2Ga) 2.85 3.67 5.03 4.76 5.23 0.77", "O 146 (In2GaZn) 2.95 2.77 2.92 2.69 3.09 0.35", "O 128 (In4) 3.02 2.63 -3.18 -2.96 -3.33 0.42", "O 124 (In3Zn) 3.20 1.99 2.33 2.17 2.47 0.35", "Zn 66 (4 O) 3.22 -16.4 -17.5 -17.8 -18.4 0.65", "In 18 (6 O) 3.25 132 88 87 92 0.75", "O 152 (In2Zn2) 3.30 5.40 5.32 4.96 5.54 0.06", "O 130 (In3Zn) 3.33 2.97 3.38 3.17 3.51 0.73", "O 100 (In2Zn2) 3.43 2.45 -1.99 -1.87 -2.15 0.92", "O 119 (In3Zn) 3.49 -0.90 -1.17 -1.04 -1.25 0.65", "O 99 (In3Zn) 3.53 -1.33 -1.23 -1.11 -1.36 0.79", "Zn 69 (4 O) 3.78 -14.2 20.8 21.2 21.2 0.76", "In 19 (6 O) 3.88 189 222 221 232 0.56", "In 14 (5 O) 3.90 180 -167 -165 -178 0.58", "O 165 (In4, was In3) 3.96 2.27 1.90 1.74 2.02 0.76"]}, "run_times": ["r²SCAN ground state, with core levels and field gradients, in VASP, 2 runs (167 to 168 atoms): 640 to 720 s each on 16 vCPUs (AMD EPYC, Intel Xeon).", "LAK ground state, with core levels and field gradients, in VASP (167 atoms): 1,190 s on 16 vCPUs (AMD EPYC).", "HSE06 ground state, with core levels and field gradients, in VASP (167 atoms): 2,049 s on 16 vCPUs (Intel Xeon)."]}